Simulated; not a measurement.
{"formula": "LiCrGe2O6", "space_group": "P2_1/c", "property": "relaxed structure and ground state", "method": {"name": "vdW-DF2", "program": "VASP 6.6.1", "in_general": "The crystal is relaxed with density functional theory in VASP, a plane-wave PAW code, using vdW-DF2, a nonlocal van der Waals functional, with spin. DFT starts from a learned potential's guess (PET-MAD or PET-OMat) where that lies near the starting structure, and from the starting structure too where the guess goes far. A few collinear magnetic orders are tried wherever a moment survives, and the relaxation keeps the starting symmetry unless such an order lowers it. All this is at 0 K, for perfectly ordered crystals, without zero-point energy, spin–orbit coupling or a Hubbard U. VASP gives the energies, forces and stresses, and our own optimiser moves the atoms and the cell, with the stress corrected for the finite cutoff.", "caveats": ["This functional's exchange is a GGA's, which makes a magnetic insulator's gap far too narrow, or closes it. In our test rev-vdW-DF2 gave NiCl₂ 1.0 eV, where HSE06 gave 4.2."]}, "notes": ["This functional's exchange is a GGA's, which makes a magnetic insulator's gap far too narrow, or closes it. In our test rev-vdW-DF2 gave NiCl₂ 1.0 eV, where HSE06 gave 4.2."], "values": {"volume_Å3_per_atom": 11.7, "density_g_per_cm3": 4.26, "formation_energy_eV_per_atom": -1.98, "band_gap_eV": 1.64, "least_direct_gap_eV": 1.64, "magnetic_order": "antiferromagnetic", "net_spin_moment_μB_per_formula_unit": 0.0, "largest_atomic_spin_moment_μB": 2.33}, "structure": {"cell": {"a": 9.805, "b": 8.941, "c": 5.48, "beta": 103.06}, "sites": [["Li", "4e", 0.244, 0.0087, 0.465], ["Cr", "4e", 0.2493, 0.658, 0.4598], ["Ge", "4e", 0.0538, 0.1582, 0.8259], ["Ge", "4e", 0.4519, 0.1559, 0.2277], ["O", "4e", 0.112, 0.1838, 0.1635], ["O", "4e", 0.1355, 0.5046, 0.2418], ["O", "4e", 0.1378, 0.6667, 0.7414], ["O", "4e", 0.3575, 0.6662, 0.1826], ["O", "4e", 0.38, 0.2035, 0.4966], ["O", "4e", 0.385, 0.5272, 0.6708]], "relaxed_in": "vdW-DF2", "starting_structure": "a measured one from the Crystallography Open Database", "before_relaxation": {"space_group": "P2_1/c", "cell": {"a": 9.52, "b": 8.719, "c": 5.341, "beta": 103.15}, "sites": [["Li", "4e", 0.2429, 0.0141, 0.4639], ["Cr", "4e", 0.2487, 0.6599, 0.4614], ["Ge", "4e", 0.0542, 0.1584, 0.8246], ["Ge", "4e", 0.4532, 0.1556, 0.2266], ["O", "4e", 0.1129, 0.1891, 0.1577], ["O", "4e", 0.1308, 0.5072, 0.2447], ["O", "4e", 0.1359, 0.6679, 0.7409], ["O", "4e", 0.3573, 0.6675, 0.1841], ["O", "4e", 0.3824, 0.2094, 0.4903], ["O", "4e", 0.3858, 0.5259, 0.6688]]}}, "measured": ["Measured at 295 K: a = 9.520 Å, b = 8.719 Å, c = 5.341 Å and β = 103.15° (Redhammer et al., Acta Crystallographica C, 2008; COD 2016855). The relaxed volume is 8.4% larger. In the measured cell, the relaxed fractional coordinates put every atom within 0.07 Å of its measured place."], "notes_on_the_results": {"notes": ["Relaxed LiCrGe₂O₆: space group P2_1/c, 40 atoms in the primitive cell, 11.70 Å³ per atom, 4.26 g/cm³", "Neighbours: Li has 6 O at 2.04 to 2.43 Å [LiO₆ octahedron, uneven bonds, angles 74 to 114°]. Cr has 6 O at 1.94 to 2.12 Å [CrO₆ octahedron, angles 80 to 99°]. Ge1 and Ge2 have 4 O at 1.76 to 1.83 Å [GeO₄ tetrahedron, angles 99 to 119°]. O1 and O5 have 2 Ge at 1.81 to 1.83 Å (122 to 125° apart) and 1 Li at 2.18 to 2.43 Å. O2 has 1 Ge at 1.77 Å, 1 Cr at 1.99 Å and 1 Li at 2.04 Å. O3 and O4 have 1 Ge at 1.82 to 1.83 Å, 2 Cr at 2.04 to 2.12 Å and 1 Li at 2.11 to 2.12 Å. O6 has 1 Ge at 1.76 Å, 1 Cr at 1.94 Å (Ge–O–Cr 147°) and 1 Li at 2.37 Å. The shortest Li–Ge distance is 2.96 Å, Li–Cr 3.08 Å, Ge–Ge 3.19 Å, Cr–Cr 3.20 Å and Cr–Ge 3.32 Å.", "Formation energy: −1.980 eV per atom, from bcc Li (space group Im-3m), antiferromagnetic bcc Cr (space group Im-3m), Ge (space group Fd-3m) and O₂ molecules.", "Magnetism: antiferromagnetic, with no net moment. Spins are opposed in all of the Cr–Cr pairs at 3.20 Å. The spins form alternating (1 0 −1) layers, 2.6 Å apart. The moments within atomic spheres, whose radii are about 0.4 of each atom's shortest bond and so grow with it, are Cr ±2.33 μB.", "This is the lowest state found from 13 collinear starts. On the structure relaxed from parallel spins, rougher runs with fewer k-points give the states these energies in meV per Cr, by the share of Cr–Cr pairs that are opposed: this order (all at 3.21 Å, all at 5.59 Å and all at 5.74 Å), −3.2; all at 3.21 Å, none at 5.59 Å and all at 5.74 Å, −1.8; half at 3.21 Å, half at 5.59 Å and half at 5.74 Å, −1.5; none at 3.21 Å, all at 5.59 Å and all at 5.74 Å, −1.5; parallel, 0. With each relaxed and with the full k-points, this state lies 3.9 meV per Cr below parallel spins. The list leaves out further states, from −1.5 up.", "Band gap (vdW-DF2): 1.64 eV, direct, at Γ. The valence bands are as high at the zone-boundary point k = (0.5, 0, −0.5), to within 0.01 eV. Here k is in the reciprocal axes of the conventional cell."]}, "run_times": {"this_calculation": ["VASP, vdW-DF2 single point, 19 runs: from 88 s (40 atoms, 12 k-points, light settings) to 21 min (80 atoms, 6 k-points, spin-polarised, light settings) on 32 vCPUs, summing to 3.3 h.", "The learned potential PET-OMat, finite-difference Hessian to precondition DFT's relaxation, 2 runs (40 atoms): 15 to 17 s each on 4 vCPUs.", "VASP, vdW-DF2 relaxation, 2 runs (40 atoms, spin-polarised): 17 min (12 k-points, 4 steps) and 48 min (54 k-points, 3 steps) on 32 vCPUs.", "VASP, vdW-DF2 single point with band energies (40 atoms, 54 k-points, bands at 79 k-points, spin-polarised): 49 min on 32 vCPUs (Intel Xeon).", "Together these used 165 vCPU-hours."]}}